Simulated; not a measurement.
{"formula": "USb", "space_group": "Pm-3m", "property": "plasma frequency and Fermi velocity", "method": {"name": "r²SCAN+rVV10", "program": "The DFT code and BoltzTraP2 26.3.1", "known_error": "In our tests on 28 metals, its plasma frequencies missed the measured ones by 13% in the median and were mostly too high, most of all in the magnets Fe and FeSn, at 1.7 and 2.6 times the measured."}, "notes": ["BoltzTraP2 interpolated the bands from 2255 irreducible k-points. The sums over the Fermi surface are at 300 K, without spin–orbit coupling. The plasma frequency is Drude's, unscreened. All electrons are taken to have one mean free path λ, which isn't calculated. Correlations that make electrons heavier are left out.", "In reality an actinide's 5f bands are much changed by spin–orbit coupling and by correlation, which are left out, so these figures are only a rough guide wherever those bands reach the Fermi level.", "These are the figures of the magnetic order that is given, and can change much with that order.", "The remaining notes are on the crystal's structure and ground state.", "A partly filled 5f shell has several states in r²SCAN, and a calculation can end in one that is up to 0.1 eV per atom above the lowest, with another gap and another ranking of the magnetic orders. In our tests, r²SCAN's volumes for metals with moments on uranium ran from 4% too small to 7% too large.", "DFT can miss strong correlation in the 5f bands of uranium, so the real states at the Fermi level may be quite different.", "r²SCAN+rVV10 can give a metal moments that are too large, or that the real one lacks, and can choose the wrong order."], "caution": "Some of these results are doubtful; see the notes after them.", "structure": {"cell": {"a": 3.738}, "sites": [["U", "1a", 0, 0, 0], ["Sb", "1b", 0.5, 0.5, 0.5]], "relaxed_in": "r²SCAN+rVV10", "starting_structure": "a calculated one from the Materials Project"}, "values": {"plasma_frequency_eV": 1.34, "rms_fermi_velocity_1e5_m_per_s": 3.05, "resistivity_times_mean_free_path_1e-16_ohm_m2": 91.5, "spin_polarisation_of_current_percent": 17}, "ground_state": {"method": "r²SCAN+rVV10", "program": "dft", "energy_above_hull_meV_per_atom": null, "magnetic_order": "ferromagnetic"}, "notes_on_the_results": {"notes": ["The mean plasma frequency is 1.02 eV for the majority spin and 0.86 eV for the minority spin, which add in squares. In these sums the two spins have 0.14 and 0.05 states per eV and atom, with root-mean-square velocities of 2.71 and 3.87 × 10⁵ m/s. With one relaxation time, the current's spin polarisation is 17%, in favour of the majority spin.", "In this method it has few carriers, whose number rests on a slight overlap of the bands, so these figures are only rough.", "The remaining notes are on the crystal's structure and ground state.", "The ground state's moments on uranium are the spins alone, without the orbital moments that spin–orbit coupling brings. The real moments on uranium, and their order, may be quite different, and in many such metals they vanish."]}, "run_times": {"this_property": ["r²SCAN+rVV10 single point with band energies, 7 runs (2 atoms, 4,394 k-points, spin-polarised): from 19 s (bands at 146 k-points) to 41 s (bands at 320 k-points) on 4 vCPUs (AMD EPYC), summing to 3.9 min.", "r²SCAN+rVV10 single point with band energies, 3 runs (2 atoms, 4,394 k-points, spin-polarised): from 16 s (bands at 1,127 k-points) to 24 s (bands at 1,128 k-points) on 16 vCPUs (AMD EPYC), summing to 59 s.", "BoltzTraP2, band interpolation and Boltzmann transport, 5 runs (2 atoms, 11 bands): from 9 s (60 irreducible k-points) to 74 s (2,255 irreducible k-points) on 4 vCPUs, summing to 2.1 min.", "Together these used 40 vCPU-minutes."]}}